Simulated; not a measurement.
{"formula": "LiAgPu2Se4", "space_group": "P2/m", "property": "Bader charges", "method": {"name": "r²SCAN, with Bader's analysis of the density", "program": "our DFT code", "known_error": "In our tests on over 100 crystals, our DFT code's and VASP's mean charges of an element differed by 0.01 e in the median, and by about 0.3 e at most, in perchlorates, where our DFT code's match a calculation with all the electrons."}, "notes": ["Sites are numbered by element in the order of the structure's list, and are given only where an element's atoms differ by 0.05 e or more.", "A Bader charge is not an oxidation state: in a salt it's usually smaller, and in an alloy it also counts how the atoms share the space.", "Our own script averages the atoms' charges, and gives any maximum of the density on a bond between two like atoms of a non-metal or metalloid to those atoms.", "The values leave out spin–orbit coupling.", "The remaining notes are on the crystal's structure and ground state.", "A partly filled 5f shell has several states in r²SCAN, and a calculation can end in one that is up to 0.1 eV per atom above the lowest, with another gap and another ranking of the magnetic orders.", "r²SCAN puts the filled 5f levels of plutonium too high and the empty ones too low, so the real gap may be much wider than r²SCAN's.", "The ground state's two gaps alone don't show whether spin–orbit coupling has inverted the bands.", "r²SCAN can choose the wrong magnetic order, or give one to a crystal that really has none."], "caution": "The crystal's structure or ground state is in some doubt; see the notes after the results.", "values": {"mean_charges_e": {"Li": 0.91, "Ag": 0.41, "Pu": 1.71, "Se": -1.19}, "charges_of_unlike_sites_e": {"Se1": -1.15, "Se2": -1.23}, "mean_basin_volumes_Å3": {"Li": 4.2, "Ag": 20.2, "Pu": 21.4, "Se": 32.6}}, "structure": {"cell": {"a": 6.832, "b": 4.239, "c": 7.31, "beta": 111.07}, "sites": [["Li", "1a", 0, 0, 0], ["Ag", "1f", 0, 0.5, 0.5], ["Pu", "1e", 0.5, 0.5, 0], ["Pu", "1g", 0.5, 0, 0.5], ["Se", "2m", 0.2462, 0, 0.7524], ["Se", "2n", 0.2484, 0.5, 0.2459]], "relaxed_in": "r²SCAN", "starting_structure": "a calculated one from the Alexandria database"}, "ground_state": {"method": "r²SCAN", "program": "our DFT code", "energy_above_hull_meV_per_atom": 14, "magnetic_order": "ferromagnetic", "kind_of_order_is_decided_in_this_method": false}, "notes_on_the_results": {"notes": ["The remaining notes are on the crystal's structure and ground state.", "The ground state's moments on plutonium are the spins alone, without the orbital moments that spin–orbit coupling brings. The real moments on plutonium, and their order, may be quite different, or they may vanish.", "The magnetic order is undecided, since the states that were compared may fill their orbitals differently."]}, "run_times": {"this_property": ["Our DFT code, r²SCAN single point with Bader charges (8 atoms, 200 k-points, spin-polarised): 4.1 min on 16 vCPUs (Intel Xeon)."]}}